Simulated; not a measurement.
{"formula": "TiO2", "space_group": "I4_1/amd", "property": "a dopant's or impurity's charge states, levels and formation energy", "of": {"defect": "interstitial Pd"}, "series": ["Guests between the atoms in TiO2 (I4_1/amd)", "Pd between the atoms in different crystals"], "results": {"r²SCAN": {"method": {"name": "r²SCAN supercell at one k-point, searched from several starting structures in PBEsol, with more supplied afterwards, corrected for its size, and set against HSE06's band edges, with the energies of the states that are stable or nearly so from a larger supercell of 144 atoms", "program": "VASP 6.6.1 for the supercells and the alignment of the band edges, and our DFT code for the host's permittivities, gap in HSE06 and competing phases, with our own scripts for the search, the relaxations and the size correction", "known_error": "As it's run here, against 10 measured levels of interstitials (all in Si or Ge), this method was 0.08 eV off on average, or 7% of the gap (18% at worst), where guessing mid-gap is 27% off. Any that it didn't find in the gap (2) count as at its edge. That passed our mark. As it's run here, against 33 measured levels of 4d and 5d metals on a site (21 in Si or Ge), this method was 0.18 eV off on average, or 14% of the gap (35% at worst), and mostly too high, where guessing mid-gap is 26% off. Any that it didn't find in the gap (5) count as at its edge. That passed our mark. The tests of the method as it's run here weren't blind: the calculation, and our rules for which values count, were refined after results on those cases had been seen, though nothing was fitted to them. Formation energies were checked only for 8 interstitial 3d metals in Si, and were 0.43 eV (16%) from measured ones on average, and mostly too low.", "formation_energies": "They are VASP's, all lowered by 0.14 eV, which is our DFT code's difference from it on single points at a charge of +2, each with its own elements. That is because VASP's PAW files here are lighter. At a charge of +6 the shifted energy still lies about 0.29 eV above our DFT code's."}, "values": {"host_band_gap_in_HSE06_eV": 3.63, "stable_charges": [4, 2, 1, 0], "further_charges_may_be_stable": true, "transition_levels": [{"charges": "+4/+2", "above_valence_band_eV": 1.39, "below_conduction_band_eV": 2.25}, {"charges": "+2/+1", "above_valence_band_eV": 2.89, "below_conduction_band_eV": 0.75}, {"charges": "+1/0", "above_valence_band_eV": 3.22, "below_conduction_band_eV": 0.42}], "formation_energy_with_fermi_level_at_valence_band_top_eV": {"+4": -5.89, "+3": -4.19, "+2": -3.12, "+1": -0.23, "0": 2.98}, "formation_energy_with_fermi_level_in_mid_gap_eV": 0.51, "growth_for_these_energies": {"favours_the_defect": "most", "chemical_potentials_from_elements_at_0_K_eV": {"Pd": 0.0}, "in_equilibrium_with": ["elemental Pd"]}, "unpaired_electrons": {"+4": 0, "+2": 0, "+1": 1, "0": 0}, "capture_of_a_carrier": {"charge_before": 4, "captures": "electron", "zero_phonon_line_eV": 1.93, "relaxation_energy_eV": 1.12, "mean_phonon_energy_meV": 57, "huang_rhys_factor": null, "classical_barrier_to_nonradiative_capture_eV": 0.15, "emission_peak_if_radiative_eV": 0.81, "emission_width_at_300_K_eV": 0.66}}, "bader_charges": {"method": "Bader's partition of r²SCAN's density in our DFT code, on VASP's structures and spins, in units of e. They are usually much smaller than formal charges.", "by_the_cell's_charge": {"+6": {"guest": 1.74, "nearest_neighbours": [{"element": "O", "count": 6, "mean_charge": -0.93, "in_the_perfect_crystal": -1.19}]}, "+4": {"guest": 1.42, "nearest_neighbours": [{"element": "O", "count": 6, "mean_charge": -1.09, "in_the_perfect_crystal": -1.19}]}, "+2": {"guest": 0.84, "nearest_neighbours": [{"element": "O", "count": 4, "mean_charge": -1.15, "in_the_perfect_crystal": -1.19}]}, "+1": {"guest": 0.56, "nearest_neighbours": [{"element": "O", "count": 4, "mean_charge": -1.18, "in_the_perfect_crystal": -1.19}]}, "0": {"guest": 0.26, "nearest_neighbours": [{"element": "O", "count": 4, "mean_charge": -1.17, "in_the_perfect_crystal": -1.19}]}}}, "second_code": {"method": "Our DFT code repeated the stable states in r²SCAN as single points on VASP's structures and spins, with its own PAW files and its own energies of the elements. It then searched each for a lower electronic state, with the spin free and the atoms held. The structures, the band edges, any change in a larger supercell and any hydrogen-like estimate are taken from the first calculation, so those aren't checked.", "levels_above_valence_band": {"(+4/+2)": {"VASP_eV": 1.39, "dft_eV": 1.45, "difference_as_percent_of_the_gap": 1.7}, "(+2/+1)": {"VASP_eV": 2.89, "dft_eV": 2.92, "difference_as_percent_of_the_gap": 0.8}, "(+1/0)": {"VASP_eV": 3.22, "dft_eV": 3.26, "difference_as_percent_of_the_gap": 1.2}}, "formation_energy_from_the_elements_in_mid_gap": {"dft_eV": 0.51, "difference_as_percent": -21.7}, "search_by_charge": {"+6": "It found no state more than 0.05 eV lower.", "+4": "It found no state more than 0.05 eV lower.", "+2": "It found no state more than 0.05 eV lower.", "+1": "It found no state more than 0.05 eV lower.", "0": "It found no state more than 0.05 eV lower."}}, "g0w0": {"method": "Our DFT code ran G₀W₀ from r²SCAN, without spin–orbit coupling, on the host's own cell, with a k-mesh of 4×4×4, and on the defect's closed shells, with the supercell's 72 sites and one k-point. A closed shell's quasiparticle gives the level with the atoms held, and our own code corrects that for the cell's size, taking its charge as a point. VASP's energy of the relaxation that follows is added where an electron leaves, and subtracted where one arrives. A level that takes several electrons at once is the mean of its steps. These levels weren't converged in the cell's size or checked against measurements, and a d or f level can depend strongly on the functional from which G₀W₀ starts.", "host's_gap_eV": 3.52, "levels": {"(+4/+2)": {"r²SCAN's_level_as_percent_of_HSE06's_gap": 38, "G₀W₀'s_level_above_its_valence_band_eV": 1.14, "as_percent_of_its_gap": 33, "steps": [{"from_charge": 4, "to_charge": 3, "G₀W₀'s_level_with_the_atoms_held_eV": 2.65, "r²SCAN's_relaxation_energy_eV": 1.12, "change_in_a_larger_supercell_eV": -0.04}, {"from_charge": 2, "to_charge": 3, "G₀W₀'s_level_with_the_atoms_held_eV": 0.04, "r²SCAN's_relaxation_energy_eV": 0.77, "change_in_a_larger_supercell_eV": -0.02}]}, "(+2/+1)": {"r²SCAN's_level_as_percent_of_HSE06's_gap": 79, "no_value_in_G₀W₀": "Some of the charge went to a band."}, "(+1/0)": {"r²SCAN's_level_as_percent_of_HSE06's_gap": 89, "G₀W₀'s_level_above_its_valence_band_eV": 3.18, "as_percent_of_its_gap": 90, "steps": [{"from_charge": 0, "to_charge": 1, "G₀W₀'s_level_with_the_atoms_held_eV": 2.41, "r²SCAN's_relaxation_energy_eV": 0.78, "change_in_a_larger_supercell_eV": -0.01}]}}}}, "HSE06": {"method": {"name": "HSE06 supercell at one k-point, with the atoms relaxed from where r²SCAN left them after a search in PBEsol, and from the structures that were supplied afterwards, and corrected for its size, with r²SCAN's changes of energy in a larger supercell of 144 atoms", "program": "Our DFT code, after the semilocal runs in VASP 6.6.1, with our own scripts for the search, the relaxations and the size correction", "known_error": "As it's run here, against 9 measured levels of interstitials (all in Si or Ge), this method was 0.13 eV off on average, or 12% of the gap (28% at worst), where guessing mid-gap is 26% off. Any that it didn't find in the gap (2) count as at its edge. That missed our pass mark, since it lacked over a fifth of the levels. It gave no value for 1 more. As it's run here, against 33 measured levels of 4d and 5d metals on a site (21 in Si or Ge), this method was 0.12 eV off on average, or 10% of the gap (32% at worst), and mostly too high, where guessing mid-gap is 26% off. Any that it didn't find in the gap (6) count as at its edge. That passed our mark. The tests of the method as it's run here weren't blind: the calculation, and our rules for which values count, were refined after results on those cases had been seen, though nothing was fitted to them."}, "values": {"host_band_gap_eV": 3.67, "stable_charges": null, "transition_levels": [{"charges": "+6/+5", "above_valence_band_eV": null, "below_conduction_band_eV": null}, {"charges": "+5/+4", "above_valence_band_eV": 0.34, "below_conduction_band_eV": 3.33}, {"charges": "+4/+2", "above_valence_band_eV": 1.4, "below_conduction_band_eV": 2.28}, {"charges": "+2/+1", "above_valence_band_eV": 3.08, "below_conduction_band_eV": 0.59}, {"charges": "+1/0", "above_valence_band_eV": 3.59, "below_conduction_band_eV": 0.08}]}}, "DD-RSH-CAM": {"method": {"name": "DD-RSH-CAM supercell at one k-point, with the atoms relaxed from where r²SCAN left them after a search in PBEsol, and from the structures that were supplied afterwards, and corrected for its size, with r²SCAN's changes of energy in a larger supercell of 144 atoms", "program": "Our DFT code, after the semilocal runs in VASP 6.6.1, with our own scripts for the search, the relaxations and the size correction", "known_error": "As it's run here, against 9 measured levels of interstitials (all in Si or Ge), this method was 0.23 eV off on average, or 20% of the gap (54% at worst), and mostly too high, where guessing mid-gap is 26% off. Any that it didn't find in the gap (2) count as at its edge. That missed our pass mark, since it lacked over a fifth of the levels. It gave no value for 1 more. As it's run here, against 31 measured levels of 4d and 5d metals on a site (21 in Si or Ge), this method was 0.17 eV off on average, or 13% of the gap (32% at worst), and mostly too high, where guessing mid-gap is 25% off. Any that it didn't find in the gap (6) count as at its edge. That passed our mark. It gave no value for 2 more. The tests of the method as it's run here weren't blind: the calculation, and our rules for which values count, were refined after results on those cases had been seen, though nothing was fitted to them."}, "values": {"host_band_gap_eV": 4.66, "stable_charges": null, "transition_levels": [{"charges": "+6/+5", "above_valence_band_eV": null, "below_conduction_band_eV": null}, {"charges": "+5/+4", "above_valence_band_eV": 1.11, "below_conduction_band_eV": 3.55}, {"charges": "+4/+2", "above_valence_band_eV": 1.73, "below_conduction_band_eV": 2.93}, {"charges": "+2/+1", "above_valence_band_eV": 3.54, "below_conduction_band_eV": 1.12}, {"charges": "+1/0", "above_valence_band_eV": 4.41, "below_conduction_band_eV": 0.25}]}}}, "formation_energy_from_the_elements_in_mid_gap": {"about": "The guest comes from its element at 0 K, and any atom that it replaces returns to its own, so no compound limits their chemical potentials. The Fermi level is in the middle of HSE06's gap, and each method has its own lowest charge there. The elements have r²SCAN's structures and magnetic orders in each method, but for weak moments and moves worth under 0.05 eV, and any change that r²SCAN found in a larger supercell is added in each. Unless it's noted otherwise, the r²SCAN and rev-vdW-DF2 values are VASP's, shifted by our DFT code's difference from it on single points in r²SCAN. The HSE06 value comes from the same code and supercells as its levels, with no dispersion forces. The rev-vdW-DF2 value comes from single points in VASP on r²SCAN's structures and spins, at each charge within 0.5 eV of the lowest in r²SCAN. HSE06's and rev-vdW-DF2's formation energies haven't been checked against measurements.", "r²SCAN": {"program": "VASP, shifted towards our DFT code", "charge": 2, "energy_eV": 0.51}, "HSE06": {"no_value": "It isn't settled in this method."}, "rev-vdW-DF2": {"program": "VASP, shifted towards our DFT code", "charge": 2, "energy_eV": 0.67}, "agreement": {"on_the_sign": "they agree", "spread_eV": 0.16, "spread_as_percent_of_the_mean_size": 27}}, "explaining_quantities": {"about": "These are for the first supercell, and the charges that came out stable, except those whose energy is only an estimate. Each functional relaxes from the last one's structure, and stops once it's predicted to gain under 8 meV more (16 in r²SCAN, after its first step), so distances may be a few hundredths of an Å off its own minimum, or still the last one's. One k-point can split bonds that should be equal, by as much as 6% for a soft centre in a narrow gap, and so a splitting of that size doesn't show a real distortion. A guest's move off its site may be false too. Orbitals are Kohn–Sham ones at the supercell's one k-point, which misses the band edges, and count from that functional's own valence-band top with no correction for the cell's charge, so they aren't transition levels. The nearest atoms needn't all be bonded.", "host_band_edges_on_r²SCAN's_structure_with_the_mean_potentials_aligned": {"r²SCAN": {"valence_band_top_eV": 0.0, "conduction_band_bottom_eV": 2.51}, "HSE06": {"valence_band_top_eV": -0.63, "conduction_band_bottom_eV": 3.0}}, "host_static_permittivity_in_r²SCAN_principal_values": [27.2, 58.1, 58.1], "r²SCAN": {"moments_and_shares": "within VASP's atomic spheres", "by_charge": {"+6": {"is_settled": false, "nearest_atoms_Å": {"O": [1.91, 1.92, 1.93, 1.94, 1.99, 2.02]}, "largest_move_of_a_host_atom_Å": 2.76, "the_cell's_moment_μB": 2, "moment_on_the_guest_μB": 0.3, "highest_filled_orbital": {"eV": -0.1, "percent_on_the_guest": 6}, "lowest_empty_orbital": {"eV": 0.28}}, "+4": {"nearest_atoms_Å": {"O": [1.96, 1.96, 2.01, 2.02, 2.02, 2.02]}, "largest_move_of_a_host_atom_Å": 0.27, "the_cell's_moment_μB": 0, "highest_filled_orbital": {"eV": -0.15, "percent_on_the_guest": 4}, "lowest_empty_orbital": {"eV": 1.98, "percent_on_the_guest": 46}}, "+2": {"no_atom_moved_in_this_functional": true, "nearest_atoms_Å": {"O": [2.0, 2.0, 2.01, 2.01]}, "largest_move_of_a_host_atom_Å": 0.17, "the_cell's_moment_μB": 0, "highest_filled_orbital": {"eV": 0.43, "percent_on_the_guest": 68}, "lowest_empty_orbital": {"eV": 2.88, "percent_on_the_guest": 38}}, "+1": {"nearest_atoms_Å": {"O": [2.12, 2.12, 2.13, 2.13]}, "largest_move_of_a_host_atom_Å": 0.21, "the_cell's_moment_μB": 1, "moment_on_the_guest_μB": 0.62, "highest_filled_orbital": {"eV": 1.85, "percent_on_the_guest": 53}, "lowest_empty_orbital": {"eV": 2.88, "percent_on_the_guest": 42}}, "0": {"nearest_atoms_Å": {"O": [2.08, 2.1, 2.28, 2.37]}, "largest_move_of_a_host_atom_Å": 0.37, "the_cell's_moment_μB": 0, "highest_filled_orbital": {"eV": 2.24, "percent_on_the_guest": 56}, "lowest_empty_orbital": {"eV": 2.96, "percent_on_the_guest": 0}}}}, "HSE06": {"moments_and_shares": "Hirshfeld's and Voronoi's, in our DFT code", "by_charge": {"+6": {"is_settled": false, "nearest_atoms_Å": {"O": [1.92, 1.93, 1.94, 1.94, 1.98, 1.98]}, "largest_move_of_a_host_atom_Å": 2.76, "the_cell's_moment_μB": 2, "moment_on_the_guest_μB": 0.18, "highest_filled_orbital": {"eV": -0.13, "percent_on_the_guest": 3}, "lowest_empty_orbital": {"eV": 1.7, "percent_on_the_guest": 11}}, "+5": {"is_settled": false, "nearest_atoms_Å": {"O": [1.92, 1.93, 1.94, 1.96, 1.98, 2.0]}, "largest_move_of_a_host_atom_Å": 2.79, "the_cell's_moment_μB": 1, "moment_on_the_guest_μB": 0.08, "highest_filled_orbital": {"eV": -0.12, "percent_on_the_guest": 3}, "lowest_empty_orbital": {"eV": 2.23, "percent_on_the_guest": 7}}, "+4": {"is_settled": false, "nearest_atoms_Å": {"O": [1.94, 1.94, 2.0, 2.0, 2.0, 2.0]}, "largest_move_of_a_host_atom_Å": 0.28, "the_cell's_moment_μB": 0, "highest_filled_orbital": {"eV": -0.15, "percent_on_the_guest": 2}, "lowest_empty_orbital": {"eV": 3.39, "percent_on_the_guest": 39}}, "+2": {"is_settled": false, "nearest_atoms_Å": {"O": [1.99, 1.99, 1.99, 1.99]}, "largest_move_of_a_host_atom_Å": 0.17, "the_cell's_moment_μB": 0, "highest_filled_orbital": {"eV": 0.4, "percent_on_the_guest": 57}, "lowest_empty_orbital": {"eV": 4.14, "percent_on_the_guest": 0}}, "+1": {"is_settled": false, "nearest_atoms_Å": {"O": [2.12, 2.12, 2.12, 2.12]}, "largest_move_of_a_host_atom_Å": 0.2, "the_cell's_moment_μB": 1, "moment_on_the_guest_μB": 0.66, "highest_filled_orbital": {"eV": 1.99, "percent_on_the_guest": 46}, "lowest_empty_orbital": {"eV": 4.15, "percent_on_the_guest": 0}}, "0": {"is_settled": false, "nearest_atoms_Å": {"O": [2.09, 2.1, 2.29, 2.37]}, "largest_move_of_a_host_atom_Å": 0.36, "the_cell's_moment_μB": 0, "highest_filled_orbital": {"eV": 2.51, "percent_on_the_guest": 54}, "lowest_empty_orbital": {"eV": 4.15, "percent_on_the_guest": 0}}}}, "DD-RSH-CAM": {"moments_and_shares": "Hirshfeld's and Voronoi's, in our DFT code", "by_charge": {"+6": {"is_settled": false, "nearest_atoms_Å": {"O": [1.93, 1.93, 1.95, 1.95, 1.96, 1.97]}, "largest_move_of_a_host_atom_Å": 2.77, "the_cell's_moment_μB": 2, "moment_on_the_guest_μB": 0.08, "highest_filled_orbital": {"eV": -0.14, "percent_on_the_guest": 1}, "lowest_empty_orbital": {"eV": 3.15, "percent_on_the_guest": 6}}, "+5": {"is_settled": false, "nearest_atoms_Å": {"O": [1.92, 1.93, 1.95, 1.95, 1.96, 1.99]}, "largest_move_of_a_host_atom_Å": 2.79, "the_cell's_moment_μB": 1, "moment_on_the_guest_μB": 0.03, "highest_filled_orbital": {"eV": -0.13, "percent_on_the_guest": 1}, "lowest_empty_orbital": {"eV": 3.69, "percent_on_the_guest": 4}}, "+4": {"is_settled": false, "nearest_atoms_Å": {"O": [1.93, 1.93, 1.99, 1.99, 2.0, 2.0]}, "largest_move_of_a_host_atom_Å": 0.28, "the_cell's_moment_μB": 0, "highest_filled_orbital": {"eV": -0.16, "percent_on_the_guest": 1}, "lowest_empty_orbital": {"eV": 4.22, "percent_on_the_guest": 40}}, "+2": {"is_settled": false, "nearest_atoms_Å": {"O": [1.98, 1.98, 1.98, 1.98]}, "largest_move_of_a_host_atom_Å": 0.17, "the_cell's_moment_μB": 0, "highest_filled_orbital": {"eV": 0.35, "percent_on_the_guest": 55}, "lowest_empty_orbital": {"eV": 5.12, "percent_on_the_guest": 0}}, "+1": {"is_settled": false, "nearest_atoms_Å": {"O": [2.12, 2.12, 2.12, 2.12]}, "largest_move_of_a_host_atom_Å": 0.2, "the_cell's_moment_μB": 1, "moment_on_the_guest_μB": 0.71, "highest_filled_orbital": {"eV": 1.81, "percent_on_the_guest": 43}, "lowest_empty_orbital": {"eV": 5.13, "percent_on_the_guest": 0}}, "0": {"is_settled": false, "nearest_atoms_Å": {"O": [2.11, 2.12, 2.29, 2.33]}, "largest_move_of_a_host_atom_Å": 0.33, "the_cell's_moment_μB": 0, "highest_filled_orbital": {"eV": 2.79, "percent_on_the_guest": 56}, "lowest_empty_orbital": {"eV": 5.13, "percent_on_the_guest": 0}}}}}, "structure": {"host": {"relaxed_in": "r²SCAN", "relaxed_by": "our DFT code", "origin_choice": 2, "cell": {"a": 3.778, "c": 9.58}, "sites": [["Ti", "4a", 0, 0.75, 0.125], ["O", "8e", 0, 0.25, 0.0823]], "starting_structure": "a measured one from the Crystallography Open Database"}, "defect_in_r²SCAN": {"supercell_vectors_Å": [[0.0, 0.0, 9.58], [-7.555, 7.555, 0.0], [-9.444, -1.889, 4.79]], "the_16_nearest_atoms_from_the_guest_by_charge_Å": {"+6, not settled": [["O", -0.17, 0.02, 1.9], ["O", 0.02, -1.9, -0.28], ["O", 1.88, 0.03, 0.45], ["O", -0.02, 1.9, -0.41], ["O", -1.99, 0.01, -0.16], ["O", 0.01, -0.03, -2.02], ["Ti", -1.97, 0.01, -2.0], ["Ti", 1.87, -0.03, 2.41], ["Ti", 0.1, 2.06, -2.39], ["Ti", 0.12, -2.07, -2.47], ["Ti", -2.07, 0.02, 2.6], ["O", -1.94, -1.73, -2.71], ["O", -1.95, 1.73, -2.7], ["Ti", 3.76, 0.0, -0.07], ["O", 1.7, 1.86, 2.8], ["O", 1.73, -1.88, 2.79]], "+4": [["O", 0.02, -1.12, -1.6], ["O", -0.02, 1.13, 1.6], ["O", 1.64, -0.88, 0.77], ["O", -1.64, 0.88, -0.78], ["O", -1.64, -0.88, 0.78], ["O", 1.64, 0.89, -0.78], ["Ti", 2.05, 1.07, 1.32], ["Ti", -2.05, -1.06, -1.32], ["Ti", 2.08, -1.07, -1.33], ["Ti", -2.08, 1.08, 1.33], ["O", 0.03, -2.86, 1.59], ["O", -0.02, 2.87, -1.59], ["O", -2.0, -2.84, -0.79], ["O", 2.02, 2.84, 0.79], ["O", 2.05, -2.84, -0.77], ["O", -2.05, 2.85, 0.77]], "+2": [["O", 0.0, 1.98, 0.27], ["O", -1.98, -0.01, -0.27], ["O", 0.0, -1.99, 0.27], ["O", 1.99, 0.0, -0.26], ["O", 0.01, -0.02, -2.82], ["O", 0.01, -0.01, 2.82], ["Ti", 2.0, 1.99, 0.01], ["Ti", -2.0, -2.0, 0.0], ["Ti", -2.0, 2.01, 0.0], ["Ti", 2.01, -2.01, 0.0], ["Ti", -1.9, -0.01, -2.41], ["Ti", 0.0, 1.88, 2.42], ["Ti", 1.91, -0.01, -2.41], ["Ti", 0.01, -1.92, 2.42], ["O", 1.89, 1.87, -1.95], ["O", -1.87, -1.89, 1.96]], "+1": [["O", 2.09, 0.0, -0.35], ["O", -2.09, -0.01, -0.35], ["O", 0.0, -2.09, 0.37], ["O", 0.01, 2.1, 0.37], ["Ti", 1.98, 1.97, 0.01], ["Ti", -1.97, -1.98, 0.01], ["Ti", -1.97, 1.98, 0.01], ["Ti", 1.97, -1.98, 0.01], ["O", 0.0, -0.02, -2.82], ["O", 0.01, 0.0, 2.83], ["Ti", -1.9, 0.0, -2.39], ["Ti", 1.9, 0.0, -2.39], ["Ti", 0.0, 1.9, 2.4], ["Ti", 0.0, -1.9, 2.4], ["O", -1.85, -1.89, -1.96], ["O", 1.85, 1.89, -1.96]], "0": [["O", 2.07, 0.04, -0.21], ["O", -2.09, 0.03, -0.21], ["O", -0.02, -2.2, 0.62], ["O", -0.01, 2.29, 0.64], ["O", -0.02, 0.0, -2.73], ["Ti", 1.92, -1.95, 0.18], ["Ti", 1.9, 1.98, 0.19], ["Ti", -1.95, -1.94, 0.19], ["Ti", -1.93, 1.99, 0.18], ["Ti", 1.86, 0.04, -2.22], ["Ti", -1.89, 0.03, -2.22], ["O", -0.01, 0.03, 2.96], ["Ti", -0.02, -1.87, 2.57], ["O", 1.85, -1.87, -1.8], ["O", -1.87, -1.86, -1.8], ["O", 1.83, 1.92, -1.82]]}}}, "notes": {"on all the methods": ["Charges from +6 to 0 were calculated, in a supercell of 72 atoms whose images lie 9.6 Å apart. There, at one mean-value k-point, away from Γ, VASP relaxed 71 defect structures with PBEsol, and then, with r²SCAN, the best at each charge that the defect held. A relaxation stops, often at its first step in the second functional, once it is predicted to gain under 4 meV more in the first or 8 meV in the second (16 after its first step), and that gain is counted. One that runs out of steps may have up to 50 meV left. The size correction (after Kumagai and Oba) uses a static permittivity of 27 to 58 by axis. Of the structures in PBEsol, 44 began from random places, at charges of +4, +3, +2, +1 and 0. Where PBEsol left other forms near the best there, the lowest few were relaxed in r²SCAN too. Last, seven in PBEsol began from the best structure of a nearby charge. That stage, with its finds carried to nearby charges, lowered the first supercell's own state by 0.06 eV at +3. After all that, two more structures were supplied, since other runs of ours suggested a lower state or a further stable charge. At +6 and +5 there were two that we had reached by relaxations, at this charge or others, from a starting structure with the guest in a host atom's place and that atom beside it. Each was relaxed in r²SCAN in the first supercell and, if it was sound there, in the larger one, which decides. At +6 and +5 it gave the only state that the defect holds by itself in r²SCAN. This study's search in PBEsol hadn't reached +6 and +5. Each form that we had reached so was also tried in PBEsol at any nearby charge where it seemed promising, and only the best were supplied.", "But for what was supplied, only its likeliest places and some random ones were calculated, so a lower one may have been missed.", "A guest that takes a host atom's site, and leaves that atom between the others, can count as this defect too, but the search often misses such forms. The values aren't compared with those of the two as separate defects, which may cost less.", "Only the nearest neighbours are listed, so longer bonds may be left out.", "Every value leaves out spin–orbit coupling, which in r²SCAN hardly changes the host's gap.", "The host was relaxed with its symmetry kept. On a coarser k-mesh that both codes took, VASP's gap with the supercell's PAW files differs from our DFT code's in HSE06 by −0.082 eV (−2.3%), and in DD-RSH-CAM by −0.095 eV (−2.1%). The conduction-band bottom is set by our DFT code's gap, so depths below it from VASP's cells would change by as much against VASP's own.", "DD-RSH-CAM's share of exact exchange comes from the electronic permittivity in r²SCAN, and wasn't made self-consistent. Fitted to the screening in the random-phase approximation on r²SCAN's bands, its inverse range is 1.39 Å⁻¹.", "The search can still miss a lower structure. In 91 settled defects of a random sample, twelve further random starting structures at each charge that they held lowered the least energy at some Fermi level by over 0.1 eV in 11, in r²SCAN's first supercell. The median of those falls was 0.4 eV (17% of the gap), and the largest 1.9 eV. Counting unstable charges too, 27 of 424 states fell by over 0.1 eV. This record's values include no such further random structures.", "At a charge of +3, the stage with random starts replaced the search's earlier state, for a gain of under 0.5 eV. That earlier state didn't go on to any larger supercell or hybrid, where it could be the lower. ", "To scale any error here, 0.1 eV is 2.8% of this crystal's gap in HSE06. The tests and other runs of ours that the methods' notes cite mostly used earlier builds of the programs."], "on r²SCAN": ["Aligned by the mean electrostatic potential, HSE06's valence-band top lies 0.63 eV below r²SCAN's, and its conduction-band bottom 0.49 eV above r²SCAN's, whose gap is 2.51 eV with the supercell's settings. Unless it is said below, a deep level stays put while those edges move, so its depth changes by that edge's shift.", "With r²SCAN, VASP also relaxed the states that are stable or nearly so in a larger supercell, of 144 atoms whose images lie 12.2 Å apart, and corrected them likewise. That changed their energies by +0.09 eV at +6, +0.14 eV at +5, +0.08 eV at +4, +0.04 eV at +3, +0.02 eV at +2, −0.02 eV at +1 and −0.03 eV at 0. The results include those changes, while the structures and the relaxation that follows a capture are the first cell's. Any other charge takes the change of the nearest one that was repeated. Counting from the valence-band top, the first cell alone gave (+6/+4) at 0.28 eV; (+4/+2) at 1.41 eV; (+2/+1) at 2.93 eV; (+1/0) at 3.23 eV. Not all of that is settled.", "The level (+4/+2) takes more than one electron at once (negative U), and there the charge +3 lies 0.31 eV higher.", "At a charge of +2, it has 4 O at 2.00 Å. At a charge of +1, with one unpaired electron and 62% of the atoms' spin on one Pd, it has 4 O at 2.13 Å. At a charge of +4, it has 6 O at 1.96 to 2.02 Å. At a charge of 0, it has 4 O at 2.08 to 2.37 Å. At a charge of +6, with two unpaired electrons and 66% of the atoms' spin on two O and one Pd, it has 6 O at 1.91 to 2.02 Å, and one Ti atom has moved 2.8 Å away from it.", "At a charge of +4 the defect can capture an electron from the conduction-band bottom, which frees 1.93 eV. The atoms then move, by 15.7 amu^½ Å in mass-weighted distance, and give 1.12 eV to phonons, so the emission peaks at 0.81 eV. Of that relaxation, 0.26 eV is the correction for the cell's size, mostly for the ions' polarisation beyond it. The motion and its forces are only those within the cell. By the forces that set off that motion, the phonons' mean energy is 57 meV. That makes the band 0.59 eV wide at half its height in the cold, and 0.66 eV at 300 K. The two states' parabolas cross 0.15 eV up, which is the classical barrier to capture without light. Any error in HSE06's gap passes into these energies. This capture is at the level (+4/+3), 1.70 eV above the valence-band top and 1.93 eV below the conduction-band bottom. That isn't among the levels above, since the state at a charge of +3 misses being stable by 0.31 eV where it comes nearest. In that state, with one unpaired electron and 59% of the atoms' spin on one Pd, it has 5 O at 1.98 to 2.25 Å. Stiff modes rule the phonons' mean energy, and far softer ones the atoms' motion, so that Huang–Rhys factor can't be trusted. This isn't the light of a transition within Pd's own d or f shells, which wasn't calculated. In our tests of an earlier version of this method in GaN, emission peaks were 0.15 to 0.9 eV too low, or 4 to 26% of its gap.", "Where Pd has a partly filled d or f shell, its levels are less sure, since r²SCAN misplaces such a shell. No run was made at a negative charge, since the search stops where PBEsol shows no level of the defect's own for more electrons, so such a state isn't ruled out. At a charge of +6 the correction for the cell's size is 2.5 eV. It takes the charge as a point, and hasn't been tested here at so high a charge, so what rests on that state is less sure than usual. The study stops at a charge of +6, though the defect may have more electrons to lose. So a level may be missing, and the formation energy too high where the Fermi level is low.", "At a charge of +6, but for the move of the valence-band top to HSE06's, holes are bound hardly more deeply than in the perfect crystal, if at all, and may lie on the host. So that charge isn't counted. Whether a charge more positive than +4 is stable isn't known, since that turns on an energy that this method can't give.", "These numbers aren't settled, and are only for information. With the Fermi level at the valence-band top, the formation energy came out at −6.45 eV at a charge of +6 and −6.05 eV at +5. Counted from the valence-band top, the runs put the level (+6/+4) at 0.28 eV.", "With the Fermi level less than 1.56 eV above the valence-band top its energy is below zero, so it would form until it had pushed the Fermi level back.", "The size correction reaches 1.6 eV in the first supercell, so the energy at a charge of +4 is less sure. In such a compound of Ti, HSE06's gap may be too wide as well as too narrow, and the levels' depths err with it. The edges' error also passes into the formation energies of charged states, and of those with a shallow or localised carrier.", "The chemical potentials rest on energies at 0 K in r²SCAN, by our DFT code, of the elements, the host and any competing phases, each relaxed within its symmetry and searched for lower magnetic states in small cells. Those phases were picked from lists of known and predicted crystals by earlier calculations and learned potentials' estimates, so one may have been missed. Unmeasured cells that seem to be only the host with a little of the guest weren't counted.", "At a charge of +6 it has in effect taken one Ti's site in the first supercell, so the atom without a site is the host's."], "on HSE06": ["Our DFT code then relaxed the perfect cell and seven of the defect's structures in HSE06, on the same lattice. The perfect cell's atoms moved by up to 0.01 Å, which gained 0.06 eV, and the defect's structures were given the same moves beforehand. The valence-band top and the gap of 3.67 eV are HSE06's by our DFT code for the crystal's own cell, whose atoms were relaxed likewise, but on a k-mesh and with its symmetry kept. That widened the gap by 0.04 eV.", "The study in r²SCAN has these doubts. At a charge of +6, but for the move of the valence-band top to HSE06's, holes are bound hardly more deeply than in the perfect crystal, if at all, and may lie on the host. So that charge isn't counted. Whether a charge more positive than +4 is stable isn't known, since that turns on an energy that this method can't give. The hybrid started only from what was supplied, and from that study's structures, so a level beside a charge of +6 isn't settled here either.", "At each structure's end our DFT code searched for a lower electronic state, with the net spin free. The atoms were held in that search, so it can miss a state that is lower only once they have moved. For the states that count it found none more than 0.03 eV lower.", "Last, this hybrid relaxed the defect straight from each supplied structure. At +6 and +5 that gave the state that counts, whose gain on relaxing is from there.", "With r²SCAN, VASP also relaxed the states that are stable or nearly so in a larger supercell, of 144 atoms whose images lie 12.2 Å apart, and corrected them likewise. That changed their energies by +0.09 eV at +6, +0.14 eV at +5, +0.08 eV at +4, +0.04 eV at +3, +0.02 eV at +2, −0.02 eV at +1 and −0.03 eV at 0. HSE06 wasn't run in that cell, and its energies at those charges are given the same changes. Any other charge takes the change of the nearest one that was repeated.", "As the Fermi level rises through the gap, the defect's charge seems to go from +6 to +5, then +4, then +2, then +1, then 0. (+6/+5) isn't settled, and came out 0.26 eV above the valence-band top and 3.41 eV below the conduction-band bottom. (+5/+4) lies 0.34 eV above the valence-band top and 3.33 eV below the conduction-band bottom. (+4/+2) lies 1.40 eV above the valence-band top and 2.28 eV below the conduction-band bottom. It takes more than one electron at once (negative U), and there the charge +3 lies 0.26 eV higher. (+2/+1) lies 3.08 eV above the valence-band top and 0.59 eV below the conduction-band bottom. (+1/0) lies 3.59 eV above the valence-band top and 0.08 eV below the conduction-band bottom. No negative state was found to be stable in the gap.", "Counting from the valence-band top, the study from r²SCAN's energies, in HSE06's gap of 3.63 eV on r²SCAN's structure, has (+6/+4) at 0.28 eV; (+4/+2) at 1.39 eV; (+2/+1) at 2.89 eV; (+1/0) at 3.22 eV. Not all of that study's levels are settled.", "At a charge of +2, it has 4 O at 1.99 Å. At a charge of +1, with one unpaired electron and 65% of the atoms' spin on one Pd, it has 4 O at 2.12 Å. At a charge of +4, it has 6 O at 1.94 to 2.00 Å. At a charge of 0, it has 4 O at 2.09 to 2.37 Å. At a charge of +5, with one unpaired electron and 79% of the atoms' spin on one O, it has 6 O at 1.92 to 2.00 Å, and one Ti atom has moved 2.8 Å away from it.", "The defect's own relaxation in HSE06 gained 0.22 eV at +6, 0.16 eV at +5, 0.08 eV at +4, 0.05 eV at +3, 0.02 eV at +2, 0.01 eV at +1 and 0.01 eV at 0.", "The following capture's numbers are only for information, and aren't settled, since one of its two states isn't counted as stable. At a charge of +4 the defect can capture an electron from the conduction-band bottom, which frees 2.02 eV. The atoms then move, by 15.5 amu^½ Å in mass-weighted distance, and give 1.44 eV to phonons, so the emission peaks at 0.58 eV. Of that relaxation, 0.29 eV is the correction for the cell's size, mostly for the ions' polarisation beyond it. The motion and its forces are only those within the cell. By the forces that set off that motion, the phonons' mean energy is 63 meV, and so the Huang–Rhys factor is 23. That makes the band 0.71 eV wide at half its height in the cold, and 0.77 eV at 300 K. The two states' parabolas cross 0.06 eV up, which is the classical barrier to capture without light. Any error in HSE06's gap passes into these energies. This capture is at the level (+4/+3), 1.65 eV above the valence-band top and 2.02 eV below the conduction-band bottom. That isn't among the levels above, since the state at a charge of +3 misses being stable by 0.26 eV where it comes nearest. In that state, with one unpaired electron and 59% of the atoms' spin on one Pd, it has 5 O at 1.97 to 2.22 Å.", "Where Pd has a partly filled d or f shell, its levels are less sure, since its starting structures and spins come mostly from semilocal functionals, and a hybrid too can misplace such a shell. No run was made at a negative charge, since the search stops where PBEsol shows no level of the defect's own for more electrons, so such a state isn't ruled out. That near the valence-band top, and at so high a charge, (+6/+5) may not lie in the gap at all, given the error of the correction for the cell's size. At a charge of +6 the correction for the cell's size is 0.8 eV. It takes the charge as a point, and hasn't been tested here at so high a charge, so what rests on that state is less sure than usual. The study stops at a charge of +6, though the defect may have more electrons to lose. So a level may be missing where the Fermi level is low.", "In the study in r²SCAN, the last hole at a charge of +5 is bound hardly more deeply, if at all, than one that traps itself in the perfect crystal, which gains 0.35 eV with its self-interaction avoided. So it may belong or pass to the host, and that charge may not be stable. In such a compound of Ti, HSE06's gap may be too wide as well as too narrow, and the levels' depths err with it.", "The search can miss holes that are trapped on separate anions, and the hybrid was given a further start for them only where its notes say so, on one choice of atoms. So a state with several holes may lie lower than any here, by some tenths of an eV or more, which would move or add levels on the valence band's side.", "At a charge of +6 and +5 it has in effect taken one Ti's site in the first supercell, so the atom without a site is the host's."], "on DD-RSH-CAM": ["Our DFT code then relaxed the perfect cell and seven of the defect's structures in DD-RSH-CAM, on the same lattice. The perfect cell's atoms moved by up to 0.02 Å, which gained 0.19 eV, and the defect's structures were given the same moves beforehand. The valence-band top and the gap of 4.66 eV are DD-RSH-CAM's by our DFT code for the crystal's own cell, whose atoms were relaxed likewise, but on a k-mesh and with its symmetry kept. That widened the gap by 0.09 eV. DD-RSH-CAM's share of exact exchange falls from 100% at short range to 17% at long range, which is the inverse of the crystal's electronic permittivity, and is half way between at 0.3 Å. Where a band edge is made of d levels whose shell isn't full, DD-RSH-CAM's gap can be far too wide: by 1 to 3 eV in the monoxides from MnO to NiO (Liu et al., 2020, J. Phys.: Condens. Matter 32, 015502). In our tests it is 0.7 eV too wide in TiO₂, whose shell is empty, and in LiCoO₂, whose cobalt has no moment, it is 6.5 eV where HSE06 gives 4.2.", "The study in r²SCAN has these doubts. At a charge of +6, but for the move of the valence-band top to HSE06's, holes are bound hardly more deeply than in the perfect crystal, if at all, and may lie on the host. So that charge isn't counted. Whether a charge more positive than +4 is stable isn't known, since that turns on an energy that this method can't give. The hybrid started only from what was supplied, and from that study's structures, so a level beside a charge of +6 isn't settled here either.", "At each structure's end our DFT code searched for a lower electronic state, with the net spin free. The atoms were held in that search, so it can miss a state that is lower only once they have moved. For the states that count it found none more than 0.03 eV lower.", "Last, this hybrid relaxed the defect straight from each supplied structure. At +6 and +5 that gave the state that counts, whose gain on relaxing is from there.", "With r²SCAN, VASP also relaxed the states that are stable or nearly so in a larger supercell, of 144 atoms whose images lie 12.2 Å apart, and corrected them likewise. That changed their energies by +0.09 eV at +6, +0.14 eV at +5, +0.08 eV at +4, +0.04 eV at +3, +0.02 eV at +2, −0.02 eV at +1 and −0.03 eV at 0. DD-RSH-CAM wasn't run in that cell, and its energies at those charges are given the same changes. Any other charge takes the change of the nearest one that was repeated.", "As the Fermi level rises through the gap, the defect's charge seems to go from +6 to +5, then +4, then +2, then +1, then 0. (+6/+5) isn't settled, and came out 0.87 eV above the valence-band top and 3.79 eV below the conduction-band bottom. (+5/+4) lies 1.11 eV above the valence-band top and 3.55 eV below the conduction-band bottom. (+4/+2) lies 1.73 eV above the valence-band top and 2.93 eV below the conduction-band bottom. It takes more than one electron at once, but there the charge +3 lies 0.10 eV higher, so near that a negative U isn't shown. (+2/+1) lies 3.54 eV above the valence-band top and 1.12 eV below the conduction-band bottom. (+1/0) lies 4.41 eV above the valence-band top and 0.25 eV below the conduction-band bottom. No negative state was found to be stable in the gap.", "Counting from the valence-band top, the study from r²SCAN's energies, in HSE06's gap of 3.6 eV, has (+6/+4) at 0.28 eV; (+4/+2) at 1.39 eV; (+2/+1) at 2.89 eV; (+1/0) at 3.22 eV. That puts (+6/+4) 3.35 eV, (+4/+2) 2.25 eV, (+2/+1) 0.75 eV and (+1/0) 0.42 eV below HSE06's conduction-band bottom. Not all of that study's levels are settled.", "At a charge of +2, it has 4 O at 1.98 Å. At a charge of +1, with one unpaired electron and 69% of the atoms' spin on one Pd, it has 4 O at 2.12 Å. At a charge of +4, it has 6 O at 1.93 to 2.00 Å. At a charge of 0, it has 4 O at 2.11 to 2.33 Å. At a charge of +5, with one unpaired electron and 85% of the atoms' spin on one O, it has 6 O at 1.92 to 1.99 Å, and one Ti atom has moved 2.8 Å away from it.", "The defect's own relaxation in DD-RSH-CAM gained 0.48 eV at +6, 0.32 eV at +5, 0.19 eV at +4, 0.10 eV at +3, 0.05 eV at +2, 0.03 eV at +1 and 0.04 eV at 0.", "The following capture's numbers are only for information, and aren't settled, since one of its two states isn't counted as stable. At a charge of +4 the defect can capture an electron from the conduction-band bottom, which frees 2.84 eV. The atoms then move, by 15.4 amu^½ Å in mass-weighted distance, and give 1.62 eV to phonons, so the emission peaks at 1.22 eV. Of that relaxation, 0.32 eV is the correction for the cell's size, mostly for the ions' polarisation beyond it. The motion and its forces are only those within the cell. By the forces that set off that motion, the phonons' mean energy is 64 meV, and so the Huang–Rhys factor is 25. That makes the band 0.75 eV wide at half its height in the cold, and 0.82 eV at 300 K. The two states' parabolas cross 0.23 eV up, which is the classical barrier to capture without light. Any error in DD-RSH-CAM's gap passes into these energies. This capture is at the level (+4/+3), 1.82 eV above the valence-band top and 2.84 eV below the conduction-band bottom. That isn't among the levels above, since the state at a charge of +3 misses being stable by 0.10 eV where it comes nearest. In that state, with one unpaired electron and 61% of the atoms' spin on one Pd, it has 5 O at 1.95 to 2.22 Å.", "Where Pd has a partly filled d or f shell, its levels are less sure, since its starting structures and spins come mostly from semilocal functionals, and a hybrid too can misplace such a shell. No run was made at a negative charge, since the search stops where PBEsol shows no level of the defect's own for more electrons, so such a state isn't ruled out. At a charge of +6 the correction for the cell's size is 0.9 eV. It takes the charge as a point, and hasn't been tested here at so high a charge, so what rests on that state is less sure than usual. The study stops at a charge of +6, though the defect may have more electrons to lose. So a level may be missing where the Fermi level is low.", "In the study in r²SCAN, the last hole at a charge of +5 is bound hardly more deeply, if at all, than one that traps itself in the perfect crystal, which gains 0.35 eV with its self-interaction avoided. So it may belong or pass to the host, and that charge may not be stable.", "The search can miss holes that are trapped on separate anions, and the hybrid was given a further start for them only where its notes say so, on one choice of atoms. So a state with several holes may lie lower than any here, by some tenths of an eV or more, which would move or add levels on the valence band's side.", "At a charge of +6 and +5 it has in effect taken one Ti's site in the first supercell, so the atom without a site is the host's."]}, "run_times": ["HSE06 single point, with a search for lower states, in our DFT code, 2 runs (72 to 73 atoms): 349 s each on 8 vCPUs (AMD EPYC).", "HSE06 relaxation, with a search for lower states, in our DFT code, 7 runs (72 to 73 atoms): 170 to 2,159 s each on 8 vCPUs (AMD EPYC, Intel Xeon).", "HSE06 band edges of the host in our DFT code (6 atoms): 8 s on 16 vCPUs (AMD EPYC).", "HSE06 relaxation of the host's own cell in our DFT code (6 atoms): 70 s on 8 vCPUs (Intel Xeon).", "HSE06 band edges of the host in our DFT code (6 atoms): 18 s on 8 vCPUs (AMD EPYC).", "DD-RSH-CAM single point, with a search for lower states, in our DFT code, 2 runs (72 to 73 atoms): 396 to 2,503 s each on 8 vCPUs (AMD EPYC, Intel Xeon).", "DD-RSH-CAM relaxation, with a search for lower states, in our DFT code, 7 runs (72 to 73 atoms): 197 to 2,365 s each on 8 vCPUs (AMD EPYC, Intel Xeon).", "DD-RSH-CAM band edges of the host in our DFT code (6 atoms): 13 s on 16 vCPUs (AMD EPYC).", "DD-RSH-CAM relaxation of the host's own cell in our DFT code (6 atoms): 35 s on 8 vCPUs (AMD EPYC).", "DD-RSH-CAM band edges of the host in our DFT code (6 atoms): 32 s on 8 vCPUs (AMD EPYC).", "HSE06 relaxation, with a search for lower states, in our DFT code, 2 runs (73 atoms): 25 to 30 s each on one H100.", "DD-RSH-CAM relaxation, with a search for lower states, in our DFT code, 2 runs (73 atoms): 42 to 46 s each on one H100.", "HSE06 single point of a reference in our DFT code (1 atoms): 21 s on 8 vCPUs (AMD EPYC).", "r²SCAN single point, with a search for lower states, in our DFT code, 6 runs (72 to 73 atoms): 30 to 179 s each on 8 vCPUs (AMD EPYC, AMD EPYC 9755, Intel Xeon).", "r²SCAN single point of a reference in our DFT code (1 atoms): 3 s on 8 vCPUs (AMD EPYC).", "G₀W₀ of the host in our DFT code (6 atoms): 8 s on 16 vCPUs (AMD EPYC).", "G₀W₀ of a doped supercell in our DFT code, 3 runs (73 atoms): 54 to 118 s each on 16 vCPUs (AMD EPYC, Intel Xeon)."]}